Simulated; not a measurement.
{"formula": "Ba3Al2Sn2", "space_group": "Immm", "property": "Mössbauer parameters", "of": {"nucleus": "119Sn"}, "method": {"name": "r²SCAN", "program": "dft", "known_error": "In our tests its isomer shifts missed 27 measured ones by 0.12 mm/s on average, and its splittings were typically a quarter off, and too large for tin(II)."}, "notes": ["The parameters are for atoms at rest. The splitting has the sign of eQVzz, for the excited nucleus's tabulated quadrupole moment Q of −132 mb (Stone, IAEA, INDC(NDS)-0833, 2021).", "The isomer shift is against CaSnO₃ or SnO₂, from the density at the nucleus by a straight line that is fitted to measured shifts. How well it ranks similar crystals hasn't been tested.", "Spin–orbit coupling is left out, which can move the gradients at and beside Sn. In our tests it moved some heavy elements' by next to nothing, and Bi's in Bi₂Se₃ by over half.", "Where the asymmetry is near 1, the signs and Vzz's axis say little."], "structure": {"cell": {"a": 4.613, "b": 5.286, "c": 20.722}, "sites": [["Ba", "2a", 0, 0, 0], ["Ba", "4j", 0.5, 0, 0.182], ["Al", "4i", 0, 0, 0.4385], ["Sn", "4j", 0.5, 0, 0.3644]], "relaxed_in": "r²SCAN", "starting_structure": "a measured one from the Crystallography Open Database"}, "values": {"sites": {"Sn": {"isomer_shift_mm_per_s": 1.87, "quadrupole_splitting_mm_per_s": 0.57, "Vzz_1e21_V_per_m2": -6.14, "asymmetry": 0.87, "Vzz_axis": "along b"}}}, "ground_state": {"method": "r²SCAN", "program": "dft", "energy_above_hull_meV_per_atom": 0, "magnetic_order": "none"}, "notes_on_the_results": {"notes": ["By Löwdin's projections, Sn's valence shell holds 1.32 s and 3.10 p electrons, of which the p orbital along the axis of Vzz holds 1.12 electrons, and the two across it 0.99 each on average. These counts move charge from anions to cations, so they compare only between sites with like neighbours, and to about 0.03 electron. So small an imbalance says little about the gradient. In a few test crystals an s electron was worth about +3.6 mm/s of shift, and a p electron −0.4."]}, "run_times": {"this_property": ["r²SCAN single point with electric field gradients, 2 runs (7 atoms): 11 s (1,600 k-points) and 11 s (720 k-points) on 16 vCPUs.", "r²SCAN single point (7 atoms, 392 k-points): 18 s on 4 vCPUs (AMD EPYC).", "Together these used 7.1 vCPU-minutes."]}}